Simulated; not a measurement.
{"formula": "SrBiO2(NO3)", "space_group": "Cm", "property": "infrared spectrum", "method": {"name": "r²SCAN, from the harmonic vibrations at Γ and the Born charges", "program": "dft", "known_error": "In our tests of r²SCAN on 200 measured infrared and Raman lines of 41 crystals, half of the frequencies were within 1.6% and nine in ten within 7%, soft ones worst, but no intensity was compared with a measurement."}, "notes": ["By symmetry, the optical modes are 24A′ + 21A″, seen in both Raman and infrared spectra.", "Only a few kinds of bond are examined in naming a mode's motion, so it may also stretch others.", "The lines are at their harmonic, transverse frequencies. Stability away from Γ wasn't calculated. Intensities are areas, averaged over directions and for a mole of the formula as it's written. A relative one has the largest as 100. Brackets give the direction of the field that is absorbed. Only the main shares of the kinetic energy are given.", "r²SCAN can greatly overstate the polar distortion of a salt of Pb or Bi, and the frequencies and the static permittivity may then be well off.", "The values leave out spin–orbit coupling."], "caution": "Some of these results are doubtful; see the notes after them.", "values": {"infrared_active_lines": 45, "strongest_line_cm-1": 311, "its_intensity_km_per_mol": 1274, "total_intensity_km_per_mol": 5023, "highest_polar_longitudinal_frequency_cm-1": 1490, "lines": [{"frequency_cm-1": 57, "symmetry": "A″ (∥ b)", "relative_intensity": 0, "raman_active": true, "kinetic_energy": "O 92%", "motion": "turns NO₃ groups"}, {"frequency_cm-1": 66, "symmetry": "A″ (∥ b)", "relative_intensity": 0, "raman_active": true, "kinetic_energy": "O 89%", "motion": "turns NO₃ groups"}, {"frequency_cm-1": 78, "symmetry": "A′ (⊥ b)", "relative_intensity": 3, "raman_active": true, "kinetic_energy": "O 54%, Bi 28%"}, {"frequency_cm-1": 84, "symmetry": "A″ (∥ b)", "relative_intensity": 0, "raman_active": true, "kinetic_energy": "Bi 76%, O 19%"}, {"frequency_cm-1": 86, "symmetry": "A′ (⊥ b)", "relative_intensity": 3, "raman_active": true, "kinetic_energy": "O 67%, N 18%", "motion": "shifts NO₃ groups"}, {"frequency_cm-1": 104, "symmetry": "A″ (∥ b)", "relative_intensity": 2, "raman_active": true, "kinetic_energy": "O 69%"}, {"frequency_cm-1": 106, "symmetry": "A′ (⊥ b)", "relative_intensity": 0, "raman_active": true, "kinetic_energy": "O 54%, Sr 28%"}, {"frequency_cm-1": 113, "symmetry": "A″ (∥ b)", "relative_intensity": 0, "raman_active": true, "kinetic_energy": "Bi 39%, Sr 30%, O 25%"}, {"frequency_cm-1": 121, "symmetry": "A″ (∥ b)", "relative_intensity": 0, "raman_active": true, "kinetic_energy": "Sr 56%, O 22%, Bi 21%"}, {"frequency_cm-1": 122, "symmetry": "A′ (⊥ b)", "relative_intensity": 3, "raman_active": true, "kinetic_energy": "O 51%, Sr 36%"}, {"frequency_cm-1": 126, "symmetry": "A″ (∥ b)", "relative_intensity": 0, "raman_active": true, "kinetic_energy": "Sr 81%"}, {"frequency_cm-1": 129, "symmetry": "A′ (⊥ b)", "relative_intensity": 1, "raman_active": true, "kinetic_energy": "O 91%", "motion": "turns NO₃ groups"}, {"frequency_cm-1": 131, "symmetry": "A″ (∥ b)", "relative_intensity": 0, "raman_active": true, "kinetic_energy": "O 71%, Sr 16%"}, {"frequency_cm-1": 138, "symmetry": "A′ (⊥ b)", "relative_intensity": 0, "raman_active": true, "kinetic_energy": "Bi 53%, Sr 36%"}, {"frequency_cm-1": 151, "symmetry": "A′ (⊥ b)", "relative_intensity": 0, "raman_active": true, "kinetic_energy": "O 73%, N 16%", "motion": "shifts NO₃ groups"}, {"frequency_cm-1": 156, "symmetry": "A″ (∥ b)", "relative_intensity": 5, "raman_active": true, "kinetic_energy": "O 59%, Sr 31%"}, {"frequency_cm-1": 167, "symmetry": "A′ (⊥ b)", "relative_intensity": 9, "raman_active": true, "kinetic_energy": "Sr 72%, Bi 21%"}, {"frequency_cm-1": 168, "symmetry": "A″ (∥ b)", "relative_intensity": 0, "raman_active": true, "kinetic_energy": "O 86%", "motion": "turns NO₃ groups"}, {"frequency_cm-1": 178, "symmetry": "A′ (⊥ b)", "relative_intensity": 0, "raman_active": true, "kinetic_energy": "Sr 61%, Bi 34%"}, {"frequency_cm-1": 186, "symmetry": "A″ (∥ b)", "relative_intensity": 0, "raman_active": true, "kinetic_energy": "Bi 59%, Sr 32%"}, {"frequency_cm-1": 199, "symmetry": "A′ (⊥ b)", "relative_intensity": 0, "raman_active": true, "kinetic_energy": "O 91%", "motion": "turns NO₃ groups"}, {"frequency_cm-1": 214, "symmetry": "A′ (⊥ b)", "relative_intensity": 0, "raman_active": true, "kinetic_energy": "O 97%"}, {"frequency_cm-1": 265, "symmetry": "A′ (⊥ b)", "relative_intensity": 0, "raman_active": true, "kinetic_energy": "O 93%"}, {"frequency_cm-1": 277, "symmetry": "A″ (∥ b)", "relative_intensity": 0, "raman_active": true, "kinetic_energy": "O 95%"}, {"frequency_cm-1": 311, "symmetry": "A′ (⊥ b)", "relative_intensity": 100, "raman_active": true, "kinetic_energy": "O 93%", "motion": "stretches Bi–O"}, {"frequency_cm-1": 339, "symmetry": "A″ (∥ b)", "relative_intensity": 0, "raman_active": true, "kinetic_energy": "O 100%", "motion": "stretches Bi–O"}, {"frequency_cm-1": 382, "symmetry": "A′ (⊥ b)", "relative_intensity": 46, "raman_active": true, "kinetic_energy": "O 89%", "motion": "stretches Bi–O"}, {"frequency_cm-1": 408, "symmetry": "A″ (∥ b)", "relative_intensity": 19, "raman_active": true, "kinetic_energy": "O 94%"}, {"frequency_cm-1": 409, "symmetry": "A′ (⊥ b)", "relative_intensity": 2, "raman_active": true, "kinetic_energy": "O 99%", "motion": "stretches Bi–O"}, {"frequency_cm-1": 449, "symmetry": "A″ (∥ b)", "relative_intensity": 0, "raman_active": true, "kinetic_energy": "O 99%", "motion": "stretches Bi–O"}, {"frequency_cm-1": 489, "symmetry": "A″ (∥ b)", "relative_intensity": 0, "raman_active": true, "kinetic_energy": "O 99%", "motion": "stretches Bi–O"}, {"frequency_cm-1": 549, "symmetry": "A′ (⊥ b)", "relative_intensity": 0, "raman_active": true, "kinetic_energy": "O 99%", "motion": "stretches Bi–O"}, {"frequency_cm-1": 565, "symmetry": "A″ (∥ b)", "relative_intensity": 14, "raman_active": true, "kinetic_energy": "O 97%", "motion": "stretches Bi–O"}, {"frequency_cm-1": 709, "symmetry": "A′ (⊥ b)", "relative_intensity": 0, "raman_active": true, "kinetic_energy": "O 93%", "motion": "bends NO₃ groups"}, {"frequency_cm-1": 721, "symmetry": "A′ (⊥ b)", "relative_intensity": 0, "raman_active": true, "kinetic_energy": "O 93%", "motion": "bends NO₃ groups"}, {"frequency_cm-1": 739, "symmetry": "A″ (∥ b)", "relative_intensity": 0, "raman_active": true, "kinetic_energy": "O 93%", "motion": "bends NO₃ groups"}, {"frequency_cm-1": 740, "symmetry": "A″ (∥ b)", "relative_intensity": 0, "raman_active": true, "kinetic_energy": "O 93%", "motion": "bends NO₃ groups"}, {"frequency_cm-1": 817, "symmetry": "A′ (⊥ b)", "relative_intensity": 0, "raman_active": true, "kinetic_energy": "N 77%, O 23%", "motion": "bends NO₃ groups"}, {"frequency_cm-1": 821, "symmetry": "A′ (⊥ b)", "relative_intensity": 0, "raman_active": true, "kinetic_energy": "N 77%, O 23%", "motion": "bends NO₃ groups"}, {"frequency_cm-1": 1085, "symmetry": "A′ (⊥ b)", "relative_intensity": 0, "raman_active": true, "kinetic_energy": "O 99%", "motion": "stretches N–O symmetrically"}, {"frequency_cm-1": 1089, "symmetry": "A′ (⊥ b)", "relative_intensity": 0, "raman_active": true, "kinetic_energy": "O 100%", "motion": "stretches N–O symmetrically"}, {"frequency_cm-1": 1371, "symmetry": "A′ (⊥ b)", "relative_intensity": 36, "raman_active": true, "kinetic_energy": "N 71%, O 29%", "motion": "stretches N–O antisymmetrically"}, {"frequency_cm-1": 1391, "symmetry": "A″ (∥ b)", "relative_intensity": 16, "raman_active": true, "kinetic_energy": "N 71%, O 29%", "motion": "stretches N–O antisymmetrically"}, {"frequency_cm-1": 1392, "symmetry": "A′ (⊥ b)", "relative_intensity": 34, "raman_active": true, "kinetic_energy": "N 71%, O 29%", "motion": "stretches N–O antisymmetrically"}, {"frequency_cm-1": 1429, "symmetry": "A″ (∥ b)", "relative_intensity": 99, "raman_active": true, "kinetic_energy": "N 71%, O 29%", "motion": "stretches N–O antisymmetrically"}]}, "structure": {"cell": {"a": 5.688, "b": 14.469, "c": 5.83, "beta": 89.49}, "sites": [["Sr", "4b", 0, 0.1569, 0], ["Bi", "4b", -0.0013, 0.3187, 0.5029], ["N", "2a", 0.4791, 0, 0.9708], ["N", "2a", 0.9818, 0, 0.4744], ["O", "2a", 0.2828, 0, 0.8747], ["O", "2a", 1.0501, 0, 0.2674], ["O", "4b", 0.075, 0.4246, 1.0183], ["O", "4b", 0.2474, 0.2484, 0.2722], ["O", "4b", 0.2476, 0.2493, 0.7328], ["O", "4b", 0.4477, 0.4249, 0.5736]], "relaxed_in": "r²SCAN", "starting_structure": "a calculated one from the Materials Project"}, "ground_state": {"method": "r²SCAN", "program": "dft", "energy_above_hull_meV_per_atom": 0, "magnetic_order": "none"}, "notes_on_the_results": {"notes": ["The second strongest line, at 1429 cm⁻¹, is 99% as strong as the strongest, so a small error could make them change places.", "The Born charges, as means over directions and each element's atoms, are 2.64 for Sr, 3.29 for Bi, 2.10 for N and −1.61 for O. A line's dipole needn't follow from the mean Born charges, since their principal values run from 2.31 to 4.86 for Bi, from −0.09 to 3.66 for N and from −3.18 to −0.40 for O.", "The remaining notes are on the crystal's structure and ground state.", "The crystal's relaxation moved far from the starting structure.", "Learned potentials relaxed some other structures of this formula and put them higher, and DFT didn't calculate them, so one may still be lower.", "Without spin–orbit coupling, a wide gap in r²SCAN of an oxide of Bi is typically within about 10% of the measured edge of absorption."]}, "run_times": {"this_property": ["r²SCAN DFPT Γ-point phonons, permittivity and Born charges with their ground state (16 atoms, 72 k-points, further k-points of its own for the field's response): 69 s on 16 vCPUs (AMD EPYC)."]}}